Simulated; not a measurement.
{"material": "amorphous Ge₅₈Si₄₂ oxide", "family": "optical oxide films and glasses", "design": {"base": "Si", "second": "Ge", "second_percent": 58, "third": null, "third_percent": 0, "fourth": null, "fourth_percent": 0}, "nominal_atomic_percent": {"Ge": 19.33, "O": 66.67, "Si": 14.0}, "method": "One cell of this glass, which learned potentials quenched from the melt and DFT then relaxed. One cell's values scatter about the glass's. Springs kept the hot anions from pairing. So fast a quench leaves more disorder than a real glass has, and the composition may really crystallise or unmix. VASP then calculated the cells in r²SCAN+rVV10 at one k-point, without spin. A cell counts as relaxed if no force is over 0.15 eV/Å. A learned potential proposes how the ions follow a strain or a field, and directions in which it slides are pinned. That can leave one cell's modulus a fifth too high. The moduli are Voigt's averages, an upper bound. Neighbours are counted within 1.32 times the cation's usual distance to its three nearest anions, and their means are over the cations. The mean bond length averages each kind of bond's median. The formation energy is from the elements' crystals and molecules, whose runs had their own cutoff and k-meshes, with no correction. The electrons' responses are plain r²SCAN's. The spectrum is of independent electrons on a finer mesh, with the empty bands raised by HSE06's shift. Tauc's line is fitted where α is 30,000 to 200,000 per cm, and no gap is given where it ends well below the cells' lowest transitions. The index is at 633 nm, from ε∞ in a finite field, with that spectrum's dispersion.", "check_against_measurements": {"summary": "Against measurements on dense films and bulk glasses of oxides and oxynitrides, this method's mean error, and its root-mean-square error in a change, were: density 1% low and 5% (45 cases); Young's modulus 18% low and 21% (29 cases); index 1% high and 3% (34 cases); dielectric constant κ 3% low and 37% (76 cases); Tauc gap 13% low and 23% (31 cases, and 1 with no value). Over amorphous materials of all sorts, they were 1% high and 2% for 50 bond lengths, and 1% high and 13% for 53 coordination numbers. No formation energy or thermal conductivity was compared.", "properties": {"density": {"bar": "met", "least_change_taken_as_resolved": "12%"}, "Young's modulus": {"bar": "missed, with an error in a change of 21% (23% among films), against a bar of 11% and 64% for predicting no change", "least_change_taken_as_resolved": "26%"}, "refractive index": {"bar": "missed, with an error in a change of 4.1% among films, against a bar of 3.5% and 19% for predicting no change", "least_change_taken_as_resolved": "7%"}, "dielectric constant κ": {"bar": "missed, with an error in a change of 37% (45% among films), against a bar of 15% and 90% for predicting no change", "least_change_taken_as_resolved": "57%"}, "Tauc gap": {"bar": "missed, with an error in a change of 23%, against a bar of 9% and 39% for predicting no change", "least_change_taken_as_resolved": "26%"}, "mean bond length": {"bar": "missed, with an error in a change of 2.7% among films, against a bar of 2% and 22% for predicting no change", "least_change_taken_as_resolved": "4%"}, "mean coordination number": {"bar": "missed, with an error in a change of 13% (15% among films), against a bar of 10% and 69% for predicting no change", "least_change_taken_as_resolved": "17%"}}}, "atoms_in_the_cell": {"Ge": 19, "O": 66, "Si": 14}, "density_g_per_cm3": 3.06, "youngs_modulus_gpa": 58.242, "mean_coordination": 4.0, "mean_bond_length_angstrom": 1.695, "formation_energy_ev_per_atom": -2.253, "static_dielectric_constant": 4.609, "refractive_index": 1.552, "tauc_gap_ev": 5.359, "bulk_modulus_gpa": 31.944, "shear_modulus_gpa": 24.346, "electronic_dielectric_constant": 2.373, "hse06_gap_between_levels_at_gamma_ev": 5.55, "failures": [], "structure_from_the_learned_potential": {"cubic_cell_side_angstrom": 11.61, "positions_angstrom": {"Ge": [[0.336, 2.464, 5.569], [2.767, 8.009, 0.814], [2.08, 9.354, 5.599], [0.687, 4.259, 8.09], [5.727, 8.899, 1.578], [0.22, 8.75, 8.096], [4.257, 3.867, 0.053], [0.266, 11.34, 9.767], [10.128, 6.916, 3.837], [9.038, 2.073, 6.822], [2.446, 1.449, 10.792], [6.59, 7.21, 6.395], [7.834, 8.897, 3.857], [3.644, 4.615, 3.178], [8.49, 2.652, 0.367], [10.175, 4.796, 5.962], [10.188, 2.063, 9.521], [6.878, 5.294, 11.438], [8.242, 4.784, 2.539]], "O": [[9.979, 2.162, 11.248], [5.118, 5.275, 3.82], [0.964, 10.242, 8.631], [7.97, 7.497, 7.416], [8.74, 2.186, 8.541], [5.672, 7.531, 9.556], [10.121, 8.912, 8.005], [0.596, 7.517, 9.256], [5.41, 2.611, 0.356], [5.805, 11.006, 5.953], [3.304, 0.042, 10.228], [4.962, 0.214, 1.085], [0.215, 6.994, 4.08], [3.854, 1.155, 5.618], [3.485, 4.578, 1.44], [7.621, 4.55, 4.13], [2.578, 8.195, 4.387], [8.841, 3.753, 6.388], [4.69, 9.791, 9.058], [1.052, 1.313, 9.766], [10.355, 0.319, 9.214], [2.365, 5.577, 3.822], [1.865, 5.244, 8.968], [2.464, 9.745, 0.787], [3.07, 0.006, 3.184], [11.223, 3.436, 9.186], [11.229, 5.369, 7.241], [7.274, 8.48, 2.258], [7.928, 9.017, 9.533], [4.538, 0.49, 7.959], [3.036, 3.077, 10.675], [8.837, 3.245, 1.967], [6.274, 9.213, 11.545], [3.508, 2.978, 3.762], [0.69, 11.112, 2.404], [7.993, 10.148, 7.118], [5.217, 5.094, 10.869], [3.18, 7.576, 8.594], [6.867, 5.279, 1.578], [10.679, 1.544, 6.401], [5.688, 3.109, 5.236], [7.851, 10.528, 4.457], [1.053, 1.533, 4.274], [5.38, 1.089, 3.507], [7.902, 1.002, 6.075], [5.146, 10.03, 2.802], [9.571, 5.926, 2.502], [4.423, 7.742, 1.348], [2.479, 6.996, 11.025], [9.49, 6.235, 5.31], [1.002, 8.407, 6.586], [1.181, 10.651, 4.892], [5.832, 0.445, 10.249], [1.685, 7.372, 1.996], [11.165, 3.859, 4.826], [3.372, 10.202, 6.422], [7.502, 1.203, 0.505], [7.584, 6.834, 11.038], [9.541, 8.542, 3.778], [1.366, 3.13, 6.877], [6.838, 7.825, 4.797], [7.878, 3.945, 10.937], [2.013, 0.85, 0.756], [0.245, 10.687, 11.391], [5.205, 8.058, 7.038], [6.259, 5.509, 6.218]], "Si": [[4.638, 11.366, 9.386], [4.646, 8.251, 8.545], [7.413, 11.08, 5.924], [4.607, 11.554, 2.648], [2.04, 6.803, 9.466], [1.511, 0.073, 3.7], [6.877, 8.174, 10.437], [4.365, 11.489, 6.477], [6.184, 4.617, 4.863], [8.518, 8.907, 8.021], [1.361, 10.957, 0.934], [5.933, 1.093, 0.128], [1.735, 7.048, 3.577], [4.624, 2.096, 4.55]]}}, "structure_relaxed_by_dft": {"cubic_cell_side_angstrom": 11.536, "positions_angstrom": {"Ge": [[0.291, 2.454, 5.494], [2.762, 7.905, 0.815], [2.062, 9.285, 5.575], [0.693, 4.231, 8.0], [5.69, 8.813, 1.579], [0.235, 8.653, 8.047], [4.241, 3.861, 0.059], [0.285, 11.23, 9.672], [10.065, 6.916, 3.811], [8.933, 2.089, 6.801], [2.408, 1.445, 10.74], [6.57, 7.186, 6.345], [7.806, 8.889, 3.803], [3.637, 4.607, 3.161], [8.478, 2.61, 0.375], [10.082, 4.809, 5.929], [10.14, 2.011, 9.445], [6.867, 5.258, 11.337], [8.2, 4.758, 2.525]], "O": [[9.965, 2.099, 11.181], [5.108, 5.265, 3.814], [1.029, 10.138, 8.553], [7.934, 7.48, 7.384], [8.642, 2.126, 8.525], [5.643, 7.472, 9.468], [10.072, 8.898, 8.0], [0.583, 7.428, 9.223], [5.375, 2.598, 0.431], [5.739, 10.928, 5.903], [3.259, 0.036, 10.165], [4.923, 0.179, 1.094], [0.218, 6.962, 4.1], [3.778, 1.152, 5.582], [3.473, 4.62, 1.424], [7.595, 4.48, 4.117], [2.59, 8.165, 4.338], [8.756, 3.791, 6.44], [4.677, 9.741, 8.997], [1.02, 1.311, 9.693], [10.292, 0.263, 9.105], [2.358, 5.536, 3.852], [1.896, 5.178, 8.884], [2.484, 9.648, 0.78], [3.033, 11.5, 3.183], [11.11, 3.426, 9.069], [11.195, 5.386, 7.162], [7.265, 8.421, 2.21], [7.855, 9.028, 9.47], [4.513, 0.523, 7.917], [3.008, 3.068, 10.62], [8.836, 3.229, 1.964], [6.182, 9.164, 11.462], [3.491, 2.953, 3.693], [0.668, 10.96, 2.391], [7.962, 10.119, 7.031], [5.208, 5.052, 10.755], [3.14, 7.551, 8.529], [6.815, 5.226, 1.557], [10.569, 1.546, 6.36], [5.63, 3.092, 5.235], [7.789, 10.528, 4.379], [1.0, 1.522, 4.193], [5.351, 1.059, 3.51], [7.784, 1.058, 6.016], [5.12, 9.926, 2.825], [9.505, 5.93, 2.474], [4.409, 7.624, 1.37], [2.496, 6.885, 10.956], [9.383, 6.249, 5.278], [0.999, 8.291, 6.534], [1.14, 10.592, 4.91], [5.794, 0.468, 10.2], [1.653, 7.29, 1.986], [11.023, 3.849, 4.76], [3.327, 10.134, 6.431], [7.471, 1.174, 0.544], [7.562, 6.813, 10.957], [9.522, 8.558, 3.746], [1.361, 3.105, 6.778], [6.821, 7.805, 4.748], [7.876, 3.905, 10.853], [1.983, 0.825, 0.774], [0.255, 10.57, 11.295], [5.161, 8.021, 6.958], [6.252, 5.482, 6.204]], "Si": [[4.608, 11.312, 9.336], [4.613, 8.209, 8.468], [7.344, 11.049, 5.855], [4.572, 11.447, 2.658], [2.04, 6.728, 9.403], [1.465, 0.046, 3.677], [6.827, 8.142, 10.36], [4.312, 11.426, 6.448], [6.162, 4.585, 4.857], [8.47, 8.901, 7.971], [1.356, 10.84, 0.926], [5.902, 1.082, 0.166], [1.728, 7.0, 3.574], [4.58, 2.082, 4.527]]}}, "run_times": ["melt and quench on the learned potential PET-MAD-S 1.6 (with VASP's single points, to correct its pressure), 6 runs (99 to 102 atoms): 6,990 to 15,015 s each on 4 vCPUs (AMD EPYC).", "r²SCAN+rVV10 relaxation in VASP, 6 runs (99 to 102 atoms): 698 to 1,632 s each on 16 vCPUs (AMD EPYC, Intel Xeon).", "r²SCAN response to a field in VASP, 4 runs (99 to 102 atoms): 1,025 to 2,752 s each on 16 vCPUs (AMD EPYC, Intel Xeon).", "r²SCAN response to a field in VASP (again, by damped steps, as the Born charges had missed their sum rule), 2 runs (99 atoms): 3,460 to 3,635 s each on 16 vCPUs (AMD EPYC).", "r²SCAN+rVV10 force constants in VASP, 4 runs (99 to 102 atoms): 1,392 to 1,603 s each on 16 vCPUs (AMD EPYC, Intel Xeon).", "r²SCAN+rVV10 elastic constants in VASP, 6 runs (99 to 102 atoms): 1,878 to 2,564 s each on 16 vCPUs (AMD EPYC, Intel Xeon).", "HSE06 levels in VASP, 4 runs (99 to 102 atoms): 258 to 309 s each on 16 vCPUs (AMD EPYC, Intel Xeon).", "r²SCAN optical spectrum in VASP, 4 runs (99 to 102 atoms): 527 to 1,019 s each on 16 vCPUs (Intel Xeon)."]}